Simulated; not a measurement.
{"formula": "Ag8SiS6", "space_group": "Pna2_1", "property": "relaxed structure and ground state", "method": {"name": "HSEsol", "program": "dft", "in_general": "The crystal is relaxed with density functional theory in a plane-wave PAW code, using HSEsol, a hybrid of PBEsol with a quarter of exact exchange at short range, with spin. DFT starts from a learned potential's guess (PET-MAD or PET-OMat) where that lies near the starting structure, and from the starting structure too where the guess goes far. A few collinear magnetic orders are tried wherever a moment survives, and the relaxation keeps the starting symmetry unless such an order lowers it. All this is at 0 K, for perfectly ordered crystals, without zero-point energy, spin–orbit coupling, a Hubbard U or long-range dispersion forces. Here r²SCAN relaxes each crystal first and searches its magnetic orders. HSEsol then relaxes it again on a coarser k-mesh, and its energy is corrected to the usual mesh by the change that r²SCAN shows between the two. In HSE06, where we tested it, that leaves an error of about 2 meV per atom in an insulator, and up to 20 in a metal. Where both functionals give a crystal no moments and a gap of over 0.15 eV, and r²SCAN shows that the coarser mesh displaces its structure, that is corrected in the same way.", "caveats": ["HSEsol keeps HSE06's screening length, which HSE06's authors chose partly by its agreement with 13 solids' measured band gaps, and this crystal may have been among them."]}, "structure": {"cell": {"a": 14.915, "b": 7.385, "c": 10.455}, "sites": [["Ag", "4a", 0.014, 0.0115, 0], ["Ag", "4a", 0.0615, 0.2294, 0.2306], ["Ag", "4a", 0.0679, 0.5651, 0.9124], ["Ag", "4a", 0.086, 0.5949, 0.588], ["Ag", "4a", 0.1305, 0.2498, 0.7645], ["Ag", "4a", 0.2252, 0.9975, 0.9745], ["Ag", "4a", 0.2271, 0.8788, 0.577], ["Ag", "4a", 0.2407, 0.6257, 0.7942], ["Si", "4a", 0.1236, 0.7288, 0.2429], ["S", "4a", 0.0071, 0.7275, 0.1257], ["S", "4a", 0.1132, 0.8182, 0.7595], ["S", "4a", 0.1211, 0.4977, 0.364], ["S", "4a", 0.1223, 0.2651, 0.0013], ["S", "4a", 0.1275, 0.962, 0.3639], ["S", "4a", 0.2374, 0.7264, 0.1221]], "relaxed_in": "HSEsol", "starting_structure": "a measured one from the Crystallography Open Database", "before_relaxation": {"space_group": "Pna2_1", "cell": {"a": 15.024, "b": 7.428, "c": 10.533}, "sites": [["Ag", "4a", 0.0158, 0.0078, 0], ["Ag", "4a", 0.0637, 0.2269, 0.2363], ["Ag", "4a", 0.0714, 0.5629, 0.9174], ["Ag", "4a", 0.0784, 0.5937, 0.5898], ["Ag", "4a", 0.1269, 0.2193, 0.7771], ["Ag", "4a", 0.2237, 0.9933, 0.9751], ["Ag", "4a", 0.2279, 0.8862, 0.5801], ["Ag", "4a", 0.2399, 0.6138, 0.7905], ["Si", "4a", 0.1235, 0.7294, 0.2498], ["S", "4a", 0.01, 0.7291, 0.1302], ["S", "4a", 0.114, 0.811, 0.7609], ["S", "4a", 0.1222, 0.4943, 0.3654], ["S", "4a", 0.1227, 0.2663, 0.0009], ["S", "4a", 0.1277, 0.9569, 0.3667], ["S", "4a", 0.2358, 0.7335, 0.1281]]}}, "values": {"volume_Å3_per_atom": 19.19, "density_g_per_cm3": 6.25, "formation_energy_eV_per_atom": -0.299, "band_gap_eV": 1.63, "least_direct_gap_eV": 1.63, "magnetic_order": "none"}, "measured": ["Measured at an unlisted temperature: a = 15.024 Å, b = 7.428 Å and c = 10.533 Å (Zeitschrift für Naturforschung B 32, 373, 1977; COD 7209375). The relaxed volume is 2.0% smaller. In the measured cell, the relaxed fractional coordinates put every atom within 0.26 Å of its measured place. One Ag atom's 2 nearest Ag in the measured crystal lie at a mean of 3.09 Å, and in the relaxed one the same atoms lie at a mean of 3.19 Å. Either the calculation or the measurement may be at fault, since published coordinates are often much less sure than the cell."], "notes_on_the_results": {"notes": ["Relaxed Ag₈SiS₆: space group Pna2_1, 60 atoms in the primitive cell, 19.19 Å³ per atom, 6.25 g/cm³", "Neighbours: Ag1 has 4 S (3 at 2.47 to 2.55 and 1 at 3.25 Å) and 2 Ag at 2.98 and 3.16 Å [AgS₄, with angles of 89 to 132°; 1 more S at 3.54 Å]. Ag2 has 4 S (2 at 2.58, 1 at 2.61 and 1 at 2.65 Å) and 4 Ag at 2.96 to 3.12 Å [AgS₄ tetrahedron, angles 99 to 118°]. Ag3 has 4 S at 2.54 to 2.90 Å and 4 Ag at 2.89 to 3.17 Å. Ag4 has 3 S (1 at 2.47, 1 at 2.50 and 1 at 2.78 Å) and 6 Ag at 2.96 to 3.22 Å [1 more S at 3.40 Å]. Ag5 and Ag6 have 4 S (3 at 2.48 to 2.57 and 1 at 3.10 to 3.20 Å) and 4 Ag at 2.95 to 3.24 Å. Ag7 has 4 S at 2.52 to 2.75 Å and 3 Ag (1 at 2.95, 1 at 2.97 and 1 at 3.10 Å) [AgS₄, with angles of 92 to 139°]. Ag8 has 2 S at 2.40 and 2.42 Å (170° apart) and 5 Ag at 2.89 to 3.24 Å. Si has 4 S (1 at 2.12, 2 at 2.13 and 1 at 2.14 Å) [SiS₄ tetrahedron]. S1 and S5 have 1 Si at 2.13 to 2.14 Å and 4 Ag at 2.42 to 2.78 Å. S2 has 8 Ag (5 at 2.40 to 2.65 and 3 at 3.10 to 3.25 Å). S3 has 1 Si at 2.13 Å and 4 Ag (3 at 2.50 to 2.58 and 1 at 2.90 Å). S4 has 6 Ag at 2.47 to 2.58 Å. S6 has 1 Si at 2.12 Å and 3 Ag (1 at 2.48, 1 at 2.53 and 1 at 2.66 Å). The shortest Ag–Si distance is 3.60 Å.", "DFT ends in this structure both from the starting structure and from a learned potential's guess. Those two relaxations were in r²SCAN, from whose result HSEsol went on.", "Formation energy: −0.299 eV per atom, from fcc Ag (space group Fm-3m), Si (space group Fd-3m) and orthorhombic S₈ (space group Fddd).", "Magnetism: no moments.", "r²SCAN had relaxed the crystal to 19.83 Å³ per atom.", "Band gap (HSEsol): 1.63 eV, direct, at Γ. On this structure r²SCAN's gap is 1.13 eV, and direct."]}, "run_times": {"this_calculation": ["The learned potential PET-MAD, first guess at the structure, which DFT may not use (60 atoms): 17 s on 4 vCPUs (Intel Xeon).", "r²SCAN single point, 4 runs (60 atoms): from 44 s (32 k-points) to 53 s (12 k-points, spin-polarised) on 16 vCPUs (AMD EPYC), summing to 3.2 min.", "r²SCAN single point (60 atoms, 4 k-points): 36 s on 4 vCPUs (AMD EPYC).", "r²SCAN relaxation, 2 runs (60 atoms): 26 s (8 k-points, 5 steps) and 82 s (12 k-points, 7 steps) on 16 vCPUs.", "HSEsol relaxation (60 atoms, 4 k-points, 9 steps): 36 min on 32 vCPUs (AMD EPYC).", "r²SCAN single point with band energies, 2 runs (60 atoms, 12 k-points): 41 s (bands at 4 k-points) and 77 s (bands at 28 k-points) on 16 vCPUs (AMD EPYC).", "HSEsol single point (60 atoms, 4 k-points): 3.0 min on 32 vCPUs (AMD EPYC).", "Together these used 23 vCPU-hours."]}}